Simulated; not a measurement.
{"formula": "SnS", "space_group": "Pnma", "property": "point defect", "of": {"defect": "Sn vacancy"}, "method": {"name": "r²SCAN+rVV10 supercell at one k-point, searched from several starting structures in PBEsol, corrected for its size, and set against HSE06's band edges", "program": "VASP 6.6.1, with our DFT code for the band edges and the permittivity, and pydefect 0.10.1 for the correction", "known_error": "This sort of defect wasn't checked systematically, but donors' levels deeper than 0.1 eV were 0.4 eV from measured ones on average, and anion vacancies' 0.6 eV; formation energies were 0.5 eV off for Schottky and Frenkel pairs, nearly all in halides, and a like calculation of neutral oxygen vacancies was 0.8 eV off."}, "notes": ["Charges from +2 to −2 were calculated, in a supercell of 48 atoms whose images lie 9.7 Å apart. There, at one mean-value k-point, away from Γ, VASP relaxed 32 defect structures with PBEsol, and then, with r²SCAN+rVV10, the best at each charge that the defect held. A relaxation stops, often at its first step in the second functional, once it is predicted to gain under 4 meV more in the first or 8 meV in the second, and that gain is counted. One that runs out of steps may have up to 50 meV left. The size correction (after Kumagai and Oba) uses a static permittivity of 23 to 33 by axis."], "caution": "Some of these results are doubtful; see the notes after them.", "values": {"host_band_gap_eV": 1.18, "stable_charges": [-1, -2], "further_charges_may_be_stable": true, "transition_levels": [{"charges": "-1/-2", "above_valence_band_eV": null, "below_conduction_band_eV": null}], "formation_energy_with_fermi_level_at_valence_band_top_eV": {"-1": null, "-2": 1.85}, "formation_energy_with_fermi_level_in_mid_gap_eV": 0.67, "growth_for_these_energies": {"favours_the_defect": "most", "chemical_potentials_from_elements_at_0_K_eV": {"Sn": -0.52}, "in_equilibrium_with": ["solid Sn₂S₃ from the Materials Project"]}, "opposite_growth": {"chemical_potentials_from_elements_at_0_K_eV": {"Sn": 0.0}, "in_equilibrium_with": ["elemental Sn"], "adds_to_formation_energy_eV": 0.52}}, "structure": {"cell": {"a": 11.176, "b": 3.956, "c": 4.444}, "sites": [["Sn", "4c", 0.1186, 0.25, 0.1289], ["S", "4c", 0.3501, 0.25, 0.0154]], "relaxed_in": "r²SCAN+rVV10", "starting_structure": "a measured one from the Crystallography Open Database"}, "ground_state": {"method": "r²SCAN+rVV10", "program": "our DFT code", "energy_above_hull_meV_per_atom": 0, "magnetic_order": "none"}, "notes_on_the_results": {"notes": ["Aligned by the mean electrostatic potential, HSE06's valence-band top lies 0.15 eV below r²SCAN+rVV10's, and its conduction-band bottom 0.05 eV above r²SCAN+rVV10's, whose gap is 0.98 eV with the supercell's settings. These values leave out spin–orbit coupling, which narrows the ground state's gap by 0.02 eV. Unless it is said below, a deep level stays put while those edges move, so its depth changes by that edge's shift.", "The level (−1/−2) isn't settled: at a charge of −1, the search for a trapped hole found only one that has at most a quarter of its orbital on any one atom, and whose depth this method can't give. It isn't known whether the defect can turn positive.", "At a charge of −2, its 3 nearest S (at first 2.64 Å away) move about 0.1 Å outwards.", "At a charge of 0 it or the atoms near it can rearrange, but the best such structure that was found misses being stable by 0.17 eV where it comes nearest: its 3 nearest S (at first 2.64 Å away) move by up to 0.2 Å outwards and 0.7 Å inwards, and two S have formed a bond of 2.09 Å.", "At a charge of +2 at least one starting structure didn't settle, or rearranged the whole cell, and is left out. At a charge of 0 or above, the vacancy's holes can bond the anions around it in many ways. So further starting structures brought those anions together, or moved one towards the empty site. The most promising new structures, if any, were also relaxed in r²SCAN+rVV10, and count where it finds them clearly lower. A still lower one isn't ruled out.", "These further numbers aren't settled. A state at a charge of −1 isn't counted, since a carrier might trap itself more deeply. If it is counted, then by r²SCAN+rVV10's own states, at +2, +1, 0, −1 and −2, (−1/−2) lies 0.11 eV inside the valence band, and (0/−1) lies 0.02 eV inside the valence band. A carrier in a wide orbital is counted from its band edge there, and moves with it from r²SCAN to HSE06. The energy of a hole in a wide orbital depends on the cell. At its one k-point, the perfect crystal's highest filled level lies 0.37 eV below the valence-band top. At a charge of −1 the search for a trapped hole found one that is bound by 0.10 eV, but only 24% of it lies on its leading atom. The distortion that traps the hole costs 0.33 eV, so that its light would peak at 0.74 eV.", "Whether a charge more positive than −1 is stable isn't known, since that turns on an energy that this method can't give.", "These numbers aren't settled, and are only for information. With the Fermi level at the valence-band top, the formation energy came out at 2.15 eV at a charge of +2, 2.94 eV at +1, 1.81 eV or less at 0 and 1.82 eV or less at −1. A bound isn't a run's energy, but that of the next charge with a weakly bound carrier added.", "With the Fermi level less than 0.25 eV below the conduction-band bottom its energy is below zero, so it would form until it had pushed the Fermi level back.", "The remaining notes are on the crystal's structure and ground state.", "At its size, the gap in r²SCAN+rVV10 is typically 20 to 40% too narrow, by our tests, and can be under half the real one."]}, "run_times": {"this_property": ["Our DFT code, r²SCAN single point, 2 runs (8 atoms): 4 s (50 k-points) and 9 s (210 k-points) on 4 vCPUs (Intel Xeon 6975P-C).", "Our DFT code, r²SCAN single point with band energies, 5 runs (8 atoms): from 5 s (50 k-points, bands at 6 k-points) to 11 s (50 k-points, bands at 35 k-points) on 4 vCPUs, summing to 38 s.", "Our DFT code, HSE06 single point with band energies (8 atoms, 72 k-points, bands at 8 k-points): 2.0 min on 16 vCPUs (AMD EPYC).", "Our DFT code, r²SCAN DFPT Γ-point phonons, permittivity and Born charges with their ground state (8 atoms, 120 k-points, 360-point k-mesh for the density and further k-points of its own for the field's response): 6.5 min on 4 vCPUs (Intel Xeon Platinum 8488C).", "pydefect, finite-size charge corrections, 34 runs: 2 to 5 s each on 4 vCPUs (AMD EPYC), summing to 97 s.", "Its runs, timed or not, include those on the perfect crystal, and any on an element, but not those behind its hull of competing phases."]}}